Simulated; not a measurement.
{"formula": "Sr3SnBi3", "space_group": "Pnma", "property": "electric field gradients and quadrupole couplings", "method": {"name": "r²SCAN+rVV10", "program": "dft", "known_error": "In our tests on 74 crystals, 83 quadrupole couplings of various elements lay typically 10% from the measured ones, and within 25% four times in five, though small ones can be far off."}, "notes": ["The gradients are for atoms at rest. Vzz is the tensor's principal value of largest size. A coupling is the size of eQVzz/h, for the isotope's tabulated quadrupole moment Q (Stone, IAEA, INDC(NDS)-0833, 2021, and for Bi arXiv:2503.19488). A site's number counts its element's sites in the structure's order. The gradients are calculated with harder PAW data than usual, which can change the gradients at elements other than Bi by about a tenth.", "Spin–orbit coupling is left out, which can move the gradients at and beside Sn and Bi. In our tests it moved some heavy elements' by next to nothing, and Bi's in Bi₂Se₃ by over half."], "caution": "Some of these results are doubtful; see the notes after them.", "values": {"sites": {"Sr1": {"Vzz_1e21_V_per_m2": 0.72, "asymmetry": 0.75, "isotope": "87Sr", "quadrupole_coupling_size_MHz": 5.33, "highest_NQR_line_MHz": 0.846}, "Sr2": {"Vzz_1e21_V_per_m2": 2.51, "asymmetry": 0.55, "isotope": "87Sr", "quadrupole_coupling_size_MHz": 18.5, "highest_NQR_line_MHz": 3.01}, "Sr3": {"Vzz_1e21_V_per_m2": -1.06, "asymmetry": 0.81, "isotope": "87Sr", "quadrupole_coupling_size_MHz": 7.8, "highest_NQR_line_MHz": 1.23}, "Sn": {"Vzz_1e21_V_per_m2": -9.1, "asymmetry": 0.14}, "Bi1": {"Vzz_1e21_V_per_m2": 73.4, "asymmetry": 0.64, "Vzz_axis": "along b", "isotope": "209Bi", "quadrupole_coupling_size_MHz": 749, "highest_NQR_line_MHz": 121}, "Bi2": {"Vzz_1e21_V_per_m2": 72.3, "asymmetry": 0.04, "Vzz_axis": "towards a neighbouring Sn", "isotope": "209Bi", "quadrupole_coupling_size_MHz": 738, "highest_NQR_line_MHz": 123}, "Bi3": {"Vzz_1e21_V_per_m2": 74.7, "asymmetry": 0.25, "Vzz_axis": "towards a neighbouring Sn", "isotope": "209Bi", "quadrupole_coupling_size_MHz": 762, "highest_NQR_line_MHz": 126}}}, "structure": {"cell": {"a": 13.41, "b": 5.212, "c": 14.752}, "sites": [["Sr", "4c", 0.0546, 0.25, 0.1113], ["Sr", "4c", 0.282, 0.25, 0.274], ["Sr", "4c", 0.3527, 0.25, 0.9881], ["Sn", "4c", 0.0584, 0.25, 0.6897], ["Bi", "4c", 0.0392, 0.25, 0.3492], ["Bi", "4c", 0.1134, 0.25, 0.8875], ["Bi", "4c", 0.2619, 0.25, 0.6074]], "relaxed_in": "r²SCAN+rVV10", "starting_structure": "a calculated one from the Alexandria database"}, "ground_state": {"method": "r²SCAN+rVV10", "program": "dft", "energy_above_hull_meV_per_atom": 31, "magnetic_order": "none"}, "notes_on_the_results": {"notes": ["By Löwdin's projections, Bi1's p orbital along the axis of Vzz holds 0.97 electrons, and the two across it 1.36 each on average; Bi2's p orbital along the axis of Vzz holds 1.03 electrons, and the two across it 1.41 each on average; Bi3's p orbital along the axis of Vzz holds 0.98 electrons, and the two across it 1.39 each on average. These counts move charge from anions to cations, so they compare only between sites with like neighbours, and to about 0.03 electron. In our tests such counts followed large changes of a gradient, but not always those of about 10%.", "At Sr1, Sr2, Sr3 and Sn, a coarser mesh of k-points may change the gradient by up to a quarter, or by 0.04 × 10²¹ V/m² where it is small.", "Where the asymmetry is near 1, Vzz's sign and axis say little."]}, "run_times": {"this_property": ["r²SCAN+rVV10 single point with electric field gradients, 2 runs (28 atoms, 800 eV cutoff): 3.4 min (72 k-points) and 3.5 min (108 k-points) on 16 vCPUs (Intel Xeon).", "r²SCAN+rVV10 single point (28 atoms, 96 k-points): 82 s on 16 vCPUs (Intel Xeon).", "Together these used 2.2 vCPU-hours."]}}